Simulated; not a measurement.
{"formula": "NH4Li(NH3)4PNH2S3·NH3", "space_group": "P-1", "property": "band gap", "method": {"name": "HSE06, without phonons or spin–orbit coupling, but for the values that name the coupling", "program": "dft", "known_error": "In our tests on crystals of molecules or rare-gas atoms, HSE06's gap was 2 to 4.6 eV narrower than our G₀W₀'s and 3.8 narrower than one measured band gap, though 0.3 above one edge of absorption."}, "notes": ["Coordinates of k are in the reciprocal axes of the conventional cell."], "values": {"band_gap_eV": 4.48, "gap_type": "indirect", "valence_top_at": "zone-boundary point k = (0.5, 0, 0.5)", "conduction_bottom_at": "Γ", "least_direct_gap_eV": 4.53, "least_direct_gap_at": "Γ", "band_gap_with_spin_orbit_eV": 4.48}, "structure": {"cell": {"a": 7.046, "b": 7.031, "c": 13.005, "alpha": 87.92, "beta": 88.39, "gamma": 74.45}, "sites": [["Li", "2i", 0.0637, 0.28, 0.4141], ["P", "2i", 0.4519, 0.683, 0.8008], ["N", "2i", 0.0086, 0.4571, 0.6688], ["N", "2i", 0.0161, 0.1758, 0.915], ["N", "2i", 0.128, 0.0652, 0.3031], ["N", "2i", 0.1793, 0.7668, 0.5083], ["N", "2i", 0.2629, 0.6772, 0.8836], ["N", "2i", 0.3172, 0.2367, 0.4954], ["N", "2i", 0.3741, 0.8499, 0.0961], ["H", "2i", 0.0085, 0.6768, 0.1003], ["H", "2i", 0.0024, 0.033, 0.2811], ["H", "2i", 0.0217, 0.3411, 0.6223], ["H", "2i", 0.0622, 0.1512, 0.9887], ["H", "2i", 0.0997, 0.548, 0.2785], ["H", "2i", 0.1291, 0.1033, 0.8681], ["H", "2i", 0.1395, 0.4307, 0.7055], ["H", "2i", 0.1625, 0.9028, 0.4745], ["H", "2i", 0.1367, 0.6797, 0.8469], ["H", "2i", 0.1719, 0.1446, 0.2442], ["H", "2i", 0.2635, 0.6698, 0.458], ["H", "2i", 0.2357, 0.9359, 0.3073], ["H", "2i", 0.2245, 0.8464, 0.0899], ["H", "2i", 0.2642, 0.7633, 0.5711], ["H", "2i", 0.2952, 0.5618, 0.9359], ["H", "2i", 0.3433, 0.3509, 0.5334], ["H", "2i", 0.3567, 0.1185, 0.5454], ["H", "2i", 0.3808, 0.9933, 0.1043], ["H", "2i", 0.4158, 0.2094, 0.4351], ["H", "2i", 0.4317, 0.7657, 0.1608], ["H", "2i", 0.455, 0.7919, 0.0319], ["S", "2i", 0.3185, 0.3405, 0.1018], ["S", "2i", 0.3692, 0.9477, 0.7271], ["S", "2i", 0.4932, 0.545, 0.2968]], "relaxed_in": "r²SCAN+rVV10", "starting_structure": "a measured one from the Crystallography Open Database"}, "ground_state": {"method": "r²SCAN+rVV10", "program": "dft", "energy_above_hull_meV_per_atom": 0, "band_gap_eV": 3.67, "magnetic_order": "none"}, "notes_on_the_results": {"notes": ["Spin–orbit coupling doesn't change the gap in r²SCAN on this structure, and so is taken not to change HSE06's.", "The remaining notes are on the crystal's structure and ground state.", "Its volume ends 6% smaller than in the measured structure from which it began. The calculation leaves out thermal and zero-point expansion."]}, "run_times": {"this_property": ["HSE06 single point with band energies (66 atoms, 12 k-points, bands at 6 k-points): 24 s on 32 vCPUs (AMD EPYC).", "r²SCAN single point, 2 runs (66 atoms): 7 s (18 k-points) and 19 s (72 k-points) on 16 vCPUs (AMD EPYC).", "r²SCAN single point with band energies, 2 runs (66 atoms, 18 k-points): 13 s (bands at 38 k-points) and 28 s (bands at 88 k-points) on 16 vCPUs (AMD EPYC).", "r²SCAN+SOC single point with band energies (66 atoms, 18 k-points, with a search for the band edges over many further k-points): 21 s on 16 vCPUs (AMD EPYC).", "Together these used 36 vCPU-minutes.", "Of these, the runs added for a study of the band edges with spin–orbit coupling (methods run: r²SCAN, r²SCAN+SOC) used 23 vCPU-minutes.", "A calculation may also rest on runs that weren't added for it."]}}